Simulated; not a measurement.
{"formula": "C4H8Cl3GaO", "space_group": "P2_1/m", "property": "orbital make-up of the electronic states", "method": {"name": "r²SCAN+rVV10, with Löwdin's projections of the states", "program": "our DFT code", "known_error": "In our tests on 61 crystals, our DFT code and VASP agreed within 0.05 eV on a centre and 1 point on a share nine times in ten, but another choice of orbitals often changes a share by 10 to 60% of itself, and typically moves a centre by 0.1 eV, or by 0.3 for an early metal's d and 0.7 for a metal's p."}, "notes": ["Our DFT code projects the states on free atoms' orbitals, made orthogonal by Löwdin's method, and our own script averages over energy, so counts and shares are approximate.", "A shell's centre is the mean energy of the middle 80% of its filled states, over all its element's atoms, and its marks are the means around their 10% and 90% points. Its count includes its share of the bonds, so a formally empty shell has one too.", "What a shell has below the lowest energy that is counted, as in the 2s bands of N, O and F, is left out, so its count can be short.", "Energies are from the valence-band top, and states are counted down to −12 eV, or −17 for Ga 4s. A shell may have gaps between its marks, so its centre is a mean and needn't be a level. Weight in a distant band can pull a mark far out, and the centre too.", "The shares of the highest filled and the lowest empty state are means over any states that are degenerate with them. Those within 0.3 eV can differ, since a flatter band nearby can outweigh that state.", "The rest of the states lies in shells that aren't named, such as most elements' outer s, or in no orbital, as between the atoms.", "The remaining notes are on the crystal's structure and ground state.", "In a crystal of molecules, the gap in r²SCAN+rVV10 was typically 35 to 45% narrower than by G₀W₀ in our tests."], "caution": "The crystal's structure or ground state is in some doubt; see the notes after the results.", "structure": {"cell": {"a": 6.02, "b": 10.485, "c": 6.862, "beta": 103.81}, "sites": [["Ga", "2e", 0.0784, 0.25, 0.4037], ["H", "4f", 0.1992, 0.1223, 0.8379], ["H", "4f", 0.2841, 0.64, 0.0814], ["H", "4f", 0.3819, 0.0579, 0.6911], ["H", "4f", 0.5416, 0.1379, 0.0928], ["C", "4f", 0.3534, 0.1379, 0.7834], ["C", "4f", 0.4419, 0.6761, 0.0507], ["O", "2e", 0.314, 0.25, 0.6514], ["Cl", "2e", 0.7618, 0.25, 0.4969], ["Cl", "4f", 0.146, 0.0778, 0.2576]], "relaxed_in": "r²SCAN+rVV10", "starting_structure": "a measured one from the Crystallography Open Database"}, "values": {"filled_shells": {"Ga 4s": {"electrons_per_atom": 0.8, "centre_eV": -7.39, "lower_mark_eV": -14.3, "upper_mark_eV": -4.1}, "Ga 4p": {"electrons_per_atom": 0.9, "centre_eV": -2.28, "lower_mark_eV": -5.1, "upper_mark_eV": -0.9}, "H 1s": {"electrons_per_atom": 0.7, "centre_eV": -3.79, "lower_mark_eV": -8.5, "upper_mark_eV": -0.7}, "C 2p": {"electrons_per_atom": 3.0, "centre_eV": -3.44, "lower_mark_eV": -7.4, "upper_mark_eV": -1.1}, "O 2p": {"electrons_per_atom": 4.3, "centre_eV": -3.87, "lower_mark_eV": -7.7, "upper_mark_eV": -0.3}, "Cl 3p": {"electrons_per_atom": 5.4, "centre_eV": -0.97, "lower_mark_eV": -2.9, "upper_mark_eV": -0.2}}, "shares_within_0.3_eV_of_the_valence_band_top_percent": {"Cl 3p": 75, "O 2p": 12, "C 2p": 6, "H 1s": 5, "the rest": 1}, "shares_within_0.3_eV_of_the_conduction_band_bottom_percent": {"Ga 4s": 43, "Cl 3p": 24, "C 2p": 8, "H 1s": 7, "Ga 4p": 1, "O 2p": 1, "the rest": 16}, "shares_of_the_highest_filled_state_percent": {"Cl 3p": 97, "C 2p": 1, "H 1s": 1}, "shares_of_the_lowest_empty_state_percent": {"Ga 4s": 41, "Cl 3p": 21, "H 1s": 12, "C 2p": 8, "O 2p": 1, "the rest": 18}}, "ground_state": {"method": "r²SCAN+rVV10", "program": "our DFT code", "energy_above_hull_meV_per_atom": 76, "magnetic_order": "none"}, "notes_on_the_results": {"notes": ["The remaining notes are on the crystal's structure and ground state.", "The crystal's relaxation moved far from the starting structure.", "Its volume ends 7% smaller and its cell's c ends 6% shorter than in the measured structure from which it began. The calculation leaves out thermal and zero-point expansion."]}, "run_times": {"this_property": ["Our DFT code, r²SCAN+rVV10 single point with density of states (34 atoms, 60 k-points, 540-point k-mesh for the density of states): 94 s on 16 vCPUs (Intel Xeon)."]}}